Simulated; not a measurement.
{"step": "H2O* → OH* + H*", "covered_by": "O*, 12 in the cell, or 11.9 a nm²", "face": "Rh(111)", "about": "Part of a network of reactions for the thermal atomic layer deposition of Rh on itself. The slab was cut from the crystal at rev-vdW-DF2's lattice (a = 3.811 Å), and is 6.6 Å thick, with its lowest 50% of atoms held. In rev-vdW-DF2's tests of this slab with Cl, CO and an adatom, a finer k-mesh than the energies' moved an energy of adsorption by up to 0.01 eV (0.6%), a wider cell (where the site was the same) by 0.04 eV (2.1%), and more held layers by 0.06 eV (3.0%), where the percentages are of those energies' mean size. The clean slab has no moment in rev-vdW-DF2, but r²SCAN+rVV10 has a magnetic state that is 3 meV an atom lower, which isn't used.", "method": "Plane-wave PAW DFT in our DFT code. rev-vdW-DF2 made the structures and vibrations, from starts that learned potentials proposed, and r²SCAN+rVV10, optB88-vdW and RPBE are single points on those structures. optB88-vdW is close kin to rev-vdW-DF2, so their agreement shows little. RPBE has no dispersion, so it binds large fragments too weakly, to the slab and to each other. A star marks what is adsorbed. Energies are electronic, with no zero-point energy unless they say so. PET-MAD ran with D3 dispersion. The slab is Rh64, with its lowest 32 atoms held, in a cell of 1.01 nm² by 22.5 Å, with a dipole correction. Its k-mesh is 2×2 shifted for structures and 3×3 shifted for energies, which are extrapolated from a Gaussian smearing of 0.2 eV. Each energy had a search for lower electronic states. rev-vdW-DF2's also tested for a magnet, and the other methods have spin only where it found one. In a bond or a structure the slab's atoms are marked (s) and the layer's (l), and z is from the slab's highest atom under the layer alone. Atoms count as bonded within 1.22 times the sum of their covalent radii plus 0.1 Å, and hollows of different stacking aren't told apart. Wavenumbers are with the slab held still, so by the reduced mass the stretch of a bond to one of its atoms is too low, by up to about half where that atom is much the lighter. The layer is held still too, so the stretch of a heavy atom's bond to one of its light atoms can be several times too low. The layer's copies are spectators, and whatever the equation names is added to them. Every structure has that same count, which stay whole on the slab but are arranged anew, and its energy is taken against the layer alone, as its own search arranged it, which needn't be the lowest way. What is added can squeeze the spectators into the rest of a small cell, which can cost more than on a wide face at this coverage. Only a metal atom that is added, bare or in a complex, may bond to spectators, and not if one of its ligands is their like. Any other bond to one counts as another species, and so as another step. Whether such a layer would form, or last at a process's temperature, isn't tested here. Each reactant and product is at its lowest found, in a cell of its own with the whole layer.", "the_layer_alone_in_rev-vdW-DF2": {"copies_by_their_bonds": {"O to 3 Rh": 12}}, "search": "The learned potential PET-MAD began 18 scans and 40 guesses with the bonds half made, tried tops in 80 further arrangements of the spectators, and refined the lowest. DFT tried 3 of its lowest paths, and a lower one may exist. Moves between sites, of the spectators too, are taken to be faster than the step.", "known_errors": ["Against 15 barriers of small molecules on Ru, Rh, Ir and NiAl, derived from measurements (three are those of functionals that match molecular beams, one of them RPBE), the mean absolute error was 0.41 eV (46% of the mean size) in rev-vdW-DF2, 0.50 (55%) in r²SCAN+rVV10, 0.35 (39%) in optB88-vdW and 0.16 (18%) in RPBE. On average rev-vdW-DF2 put the 7 from the gas 0.56 eV (77%) too low, the 5 splittings on the surface 0.29 eV (31%) too low and the 3 recombinations 0.28 eV (22%) too high. In rev-vdW-DF2, 29 differences between them of over 0.2 eV (0.87 on average) were 58% off, and 86% had the right sign. So rev-vdW-DF2 missed our pass mark (0.2 eV and 25%, with differences under 50% off and 85% right in sign). RPBE met it. Trends between faces are barely tested. No measured case had a halogen, a precursor or a large ligand, or was on Mo or a silicide.", "That check is of clean faces. Among spectators only two values were checked, water's binding among O on Ru and CO's barrier to burning among O on Rh (with 0.44 of a layer, against the measured 0.5), and the mean absolute error was 0.18 eV (20% of the mean size) in rev-vdW-DF2, 0.33 (37%) in r²SCAN+rVV10, 0.18 (21%) in optB88-vdW and 0.27 (30%) in RPBE. These are too few for a pass.", "A lower arrangement may exist. A fragment that is no step's reactant has seldom had such a start.", "Of 161 random states and tops on covered faces, a search twice as long from another seed found one lower by over 0.1 eV for 29 (18%), by 1.12 eV at most, and only a higher one for 25. It found one for 1 of the 2 that had none.", "In 14 random cases with no spin in the narrower cells, VASP's r²SCAN+rVV10 gave the saddles' heights over their two ends within 0.008 eV of this program's on average (1.0% of their mean size), and 0.04 eV at worst."], "outcome": "The top is a saddle that was converged on DFT's forces, with a negative curvature along its mode. DFT relaxations from its two sides gave the structures before and after it. Those could stop at 0.05 eV/Å, so either may be a shelf and no true minimum.", "top_above_the_reactants_eV": {"covered": {"rev-vdW-DF2": 1.52, "r²SCAN+rVV10": 1.58, "optB88-vdW": 1.59, "RPBE": 1.64, "range": "0.12 eV, 8% of their mean size (0.07 eV without RPBE)"}, "clean": {"rev-vdW-DF2": 0.92, "r²SCAN+rVV10": 0.97, "optB88-vdW": 0.95, "RPBE": 1.01}}, "top_above_the_free_molecule_eV": {"covered": {"rev-vdW-DF2": 0.87, "r²SCAN+rVV10": 0.7, "optB88-vdW": 0.87, "RPBE": 1.43, "range": "0.73 eV, 75% of their mean size (0.17 eV without RPBE)", "signs": "agree"}, "clean": {"rev-vdW-DF2": 0.41, "r²SCAN+rVV10": 0.32, "optB88-vdW": 0.44, "RPBE": 0.93}}, "top_above_the_products_eV": {"covered": {"rev-vdW-DF2": 0.18, "r²SCAN+rVV10": 0.27, "optB88-vdW": 0.18, "RPBE": 0.2, "range": "0.09 eV, 43% of their mean size (0.09 eV without RPBE)"}, "clean": {"rev-vdW-DF2": 0.95, "r²SCAN+rVV10": 1.14, "optB88-vdW": 0.94, "RPBE": 0.77}}, "reaction_energy_eV": {"covered": {"rev-vdW-DF2": 1.34, "r²SCAN+rVV10": 1.31, "optB88-vdW": 1.41, "RPBE": 1.44, "range": "0.13 eV, 9% of their mean size (0.10 eV without RPBE)", "signs": "agree"}, "clean": {"rev-vdW-DF2": -0.03, "r²SCAN+rVV10": -0.17, "optB88-vdW": 0.01, "RPBE": 0.24}}, "rise_of_the_top_from_the_clean_face_eV": {"rev-vdW-DF2": 0.45, "r²SCAN+rVV10": 0.37, "optB88-vdW": 0.44, "RPBE": 0.5, "range": "0.13 eV, 30% of their mean size (0.08 eV without RPBE)", "signs": "agree"}, "rates": {"about": "By transition-state theory, at kT/h over the highest in free energy of the top and the two sides, with no tunnelling, diffusion or count of equivalent paths. Where two fragments meet, a constant is per site, and is to be multiplied by both coverages. The adsorbate's atoms vibrate harmonically on a rigid slab, with imaginary modes and those under 50 cm⁻¹ raised to that, which understates the entropy of what is loosely bound. They leave out the layer's own vibrations and the entropy of its arrangements.", "°C": [200, 300, 400], "forward": {"rev-vdW-DF2_zero_point_change_to_the_top_eV": -0.2, "rev-vdW-DF2_prefactor_over_the_top_at_300_°C_per_s": "2.7e+12", "log10_rate_constant_per_s": {"rev-vdW-DF2": [-1.6, 0.9, 2.6], "r²SCAN+rVV10": [-2.3, 0.3, 2.1], "optB88-vdW": [-2.4, 0.2, 2.1], "RPBE": [-2.9, -0.2, 1.7], "range": [1.3, 1.1, 0.9], "range_without_RPBE": [0.8, 0.7, 0.5]}}, "backward": {"rev-vdW-DF2_zero_point_change_to_the_top_eV": -0.08, "rev-vdW-DF2_prefactor_over_the_top_at_300_°C_per_s": "1.7e+13", "log10_rate_constant_per_s": {"rev-vdW-DF2": [12.1, 12.4, 12.6], "r²SCAN+rVV10": [11.1, 11.6, 11.9], "optB88-vdW": [12.1, 12.4, 12.6], "RPBE": [11.9, 12.2, 12.4], "range": [1.0, 0.8, 0.7], "range_without_RPBE": [1.0, 0.8, 0.7]}}, "from_the_gas": {"about": "Of an ideal gas that is trapped at every collision, and then either leaves or takes this step, on 15 sites a nm². It assumes a free way to where the path begins, which may be a ready hole in the layer, so the real chance may be orders of magnitude lower.", "collisions_per_site_and_s_at_10_Pa": [19000.0, 17000.0, 16000.0], "log10_chance_per_collision_if_the_way_in_is_free": {"rev-vdW-DF2": [-11.3, -9.8, -8.7], "r²SCAN+rVV10": [-9.5, -8.3, -7.5], "optB88-vdW": [-11.3, -9.9, -8.8], "RPBE": [-17.2, -14.7, -12.9], "range": [7.7, 6.4, 5.4], "range_without_RPBE": [1.8, 1.6, 1.3]}}}, "in_rev-vdW-DF2": {"apart": {"H2O*": "O to 1 Rh", "H*": "H to 3 Rh", "OH*": "O to 2 Rh"}, "along_the_path": {"before": {"eV_against_the_top_on_the_structures_mesh": -1.55, "parting_O1–H3_Å": 0.98, "bonded": "O to 1 Rh"}, "top": {"eV_against_the_top_on_the_structures_mesh": 0.0, "parting_O1–H3_Å": 1.67, "bonded": "O to 1 Rh; H to 3 Rh"}, "after": {"eV_against_the_top_on_the_structures_mesh": -0.09, "parting_O1–H3_Å": 2.13, "bonded": "O to 1 Rh; H to 3 Rh"}}, "at_the_top": {"bonds_to_the_slab_Å": {"O1–Rh(s)": [2.02], "H3–Rh(s)": [1.75, 2.0, 2.01]}, "own_bonds_Å": {"O1–H2": 0.98}, "bader_charge_e": -0.24, "bader_charges_e": {"O1": -0.9, "H2": 0.56, "H3": 0.1}, "work_function_eV": {"the_layer_alone": 6.73, "with_it": 6.6}, "wavenumbers_cm-1": "529i 166 236 378 494 698 857 1015 3572", "to_the_nearest_spectators_Å": ["H3–O(l) 2.48", "H2–O(l) 2.53", "H3–O(l) 2.57"], "structure_Å": "O1 0.00 0.00 1.84; H2 0.88 -0.21 2.21; H3 0.22 1.46 1.05; Rh(s) 0.06 -0.12 -0.18; Rh(s) -1.25 2.22 -0.08; Rh(s) 1.37 2.19 -0.05; O(l) 2.69 1.33 1.16; O(l) 2.73 -1.63 1.22; O(l) 1.38 3.76 1.16"}}, "run_times": ["a search for a fragment's layers with the learned potential PET-MAD (84 atoms): 712 s on 16 vCPUs (AMD EPYC).", "anneals by molecular dynamics, and relaxations with a learned potential, and not DFT (76 atoms): 110 s on one shared H100.", "relaxations with a learned potential, and not DFT (76 atoms): 1 s on one shared H100.", "rev-vdW-DF2 relaxation of a slab in our DFT code, 5 runs (76 atoms): 27 to 57 s each on 16 vCPUs (AMD EPYC).", "rev-vdW-DF2 single point on a slab in our DFT code, with a search for lower electronic states, 3 runs (76 to 79 atoms): 16 to 218 s each on 16 vCPUs (AMD EPYC).", "a search for a fragment's poses with the learned potential PET-MAD (67 atoms): 63 s on 16 vCPUs (AMD EPYC).", "a search for a step's saddles with the learned potential PET-MAD, 2 runs (67 to 79 atoms): 324 to 887 s each on 16 vCPUs (AMD EPYC).", "a search for a fragment's poses among spectators with the learned potential PET-MAD (79 atoms): 121 s on 16 vCPUs (AMD EPYC).", "rev-vdW-DF2 search for a saddle and its ends in our DFT code, with the learned potential PET-MAD choosing the steps (79 atoms): 919 s on 16 vCPUs (AMD EPYC).", "r²SCAN+rVV10 single point on a slab in our DFT code, with a search for lower electronic states, 2 runs (76 to 79 atoms): 114 to 137 s each on 16 vCPUs (AMD EPYC).", "optB88-vdW single point on a slab in our DFT code, with a search for lower electronic states, 2 runs (76 to 79 atoms): 37 to 55 s each on 16 vCPUs (AMD EPYC).", "RPBE single point on a slab in our DFT code, with a search for lower electronic states, 2 runs (76 to 79 atoms): 30 to 34 s each on 16 vCPUs (AMD EPYC).", "rev-vdW-DF2 force constants of an adsorbate by finite differences in our DFT code (79 atoms): 276 s on 16 vCPUs (AMD EPYC)."]}